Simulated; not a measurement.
{"capacitor": "A film of tetragonal (P4mm) BaTiO₃ (001), 17 cation planes thick, ending in BaO, at the polar bulk's lattice, between Co-ended CoAl(001) electrodes", "model": "It's a periodic stack at 0 K, which starts as one domain with abrupt, coherent interfaces, though the search may move their outermost anions. One slab of the electrode joins the film's top to the next image's bottom, which shorts the capacitor. The cell's area is 15.7 Å², each plane has 1 of the film's cations, and the electrodes are strained onto it. All but three planes at each face of the film move sideways as one, so in its middle the octahedra can't tilt, nor the film polarise in its plane. Each electrode is centred on the fourfold axis of a simple perovskite's cell, and the stack is held to whatever symmetry it has.", "method": "Plane-wave PAW DFT in VASP 6.6.1 at 520 eV, with 6 irreducible k-points, Gaussian smearing of 0.15 eV and no spin. For each face the learned potential PET-MAD proposed structures, from the registries that keep a simple perovskite's fourfold axis, at one orientation of the electrode. The whole stack's atoms and its third cell vector were then relaxed in r²SCAN+rVV10, with PET-MAD proposing the steps. Every other method is a single point on that structure. A barrier is the distance from the Fermi level to the film's band edge, extrapolated to its outermost cations along the straight line of the electrostatic potential at its middle's atoms, whose slope is the field. In a polar (001) fluorite that line is fitted with a tail from each face, which falls to 31% a plane, so its field is the one that the middle would have without the faces' distortions. r²SCAN+rVV10's edges are those of a crystal that repeats the film's middle, on a Γ-centred mesh and without spin–orbit coupling. Each other method's edges are those, moved by its difference from r²SCAN+rVV10 in the bulk. r²SCAN+rVV10, PBEsol, LDA and RPBE, whose gaps are too small, are each self-consistent in the whole stack. The values with HSE06's edges keep r²SCAN+rVV10's potential and Fermi level in the stack. The polarisation is the Berry phase of the crystal that repeats the middle, and the displacement field adds the electrons' response to the film's field, by PBEsol's optical permittivity. A layer's offset is null where it lacks a fifth or more of the bulk's anions. A contact is a pair within 1.2 times the sum of its covalent radii, and isn't a bond where anions lie between two metals.", "known_errors": "These ideal interfaces miss our marks against measured ones, which are rough, oxidised and full of defects. Our 52 barriers with HSE06's edges are a mean of 0.6 eV (28%) off, counting three that we couldn't calculate as wholly wrong, and their changes between electrodes 0.47 eV (94%), with 71% of signs right. In GaN the Fermi level always came out too near the valence band, by up to 1.2 eV. In our own tests, HSE06 in the whole stack differed from its edges alone by a mean of 0.15 eV, and by up to 0.7 (25%). An electrode twice as thick moved two stacks' barriers by up to 0.07 eV (3%), and Quantum ESPRESSO matched VASP's PBEsol barriers to a mean of 0.01 eV (under 1%). The barriers' changes on switching also miss our mark. Eight are a mean of 0.7 eV (130%) from measured ones, which is worse than guessing no change. SrRuO₃'s screening length on BaTiO₃ is 2.1 and 3.4 times two measured ones. An electrode twice as thick moved two stacks' changes by 0.05 eV (14 and 10%). Faces of nearly the same energy can have very different barriers, and the search can miss a lower one. Between HfO₂, Hf₀.₅Zr₀.₅O₂ and ZrO₂ on one electrode, beyond the usual shift between those films, 30% of the barriers differed by over 0.25 eV (14% of their mean), and the worst by 2.5 eV, which can reverse the change on switching. So such a difference may come from the face that was found, and not from the film or electrode.", "numerical_checks": "The relaxation took 9 DFT points, and left a largest force of 0.033 eV/Å. A single point with spin ended with moments of up to 1.29 µB, on Co, and an energy 0.128 eV a cell lower. A finer k-mesh moves PBEsol's barriers by up to 0.060 eV (3.3% of its gap), and the voltage across the film from -0.612 to -0.567 V (by 7%). Spin moves r²SCAN+rVV10's barriers by up to 0.369 eV (16.6% of its gap), and the voltage across the film from -0.762 to -0.310 V (by 59%).", "doubts": ["Some of these results are doubtful; see the notes after them."], "the_film's_bulk": {"lattice": "stress-free", "atoms_in_its_cell": 5, "that_cell's_r²SCAN+rVV10_edges_A": [3.965, 3.965, 4.061], "angles_deg": [90.0, 90.0, 90.0], "gaps_eV": {"r²SCAN+rVV10": 2.23, "PBEsol": 1.83, "LDA": 1.78, "RPBE": 1.91, "TASK": 2.62, "HSE06": 3.33}, "the_polar_phase's_r²SCAN+rVV10_polarisation_across_the_film_uC_per_cm2": 34.4, "its_PBEsol_optical_permittivity": 5.65}, "the_electrodes": {"crystal": "CsCl-type CoAl", "face": "Co-ended CoAl(001)", "r²SCAN+rVV10_bulk_a_b_c_A": [2.817, 2.817, 2.817], "principal_strains_to_fit_the_film_percent": [-0.5, -0.5], "atomic_planes": 7, "atoms_in_its_first_plane": {"Co": 2}}, "on_switching": {"about": "The downward state is the upward one inverted. Each electrode keeps one registry in both polarities, but its bonding can change. The effective screening length is ε₀ times the barrier's change over the displacement field's, and is negative where that bonding outweighs the imperfect screening."}, "polarised_upwards": {"outcome": "It stays polar, with 75% of the bulk's polarisation across its middle.", "between_the_outermost_cation_planes_A": 31.98, "barriers_at_the_bottom_and_top_eV": {"HSE06's edges on r²SCAN+rVV10's line-up": {"for_electrons": [0.94, 0.18], "for_holes": [2.38, 3.14]}, "r²SCAN+rVV10": {"for_electrons": [0.55, -0.22], "for_holes": [1.66, 2.43]}, "PBEsol": {"for_electrons": [0.41, -0.2], "for_holes": [1.4, 2.01]}, "LDA": {"for_electrons": [0.37, -0.21], "for_holes": [1.39, 1.97]}, "RPBE": {"for_electrons": [0.46, -0.2], "for_holes": [1.43, 2.09]}, "PBEsol_on_a_finer_k-mesh": {"for_electrons": [0.43, -0.14], "for_holes": [1.38, 1.95]}, "r²SCAN+rVV10_with_spin": {"for_electrons": [0.18, -0.13], "for_holes": [2.03, 2.34]}}, "r²SCAN+rVV10_in_the_middle": {"upward_polarisation_of_its_structure_at_no_field_uC_per_cm2": 25.9, "upward_displacement_field_uC_per_cm2": 24.7, "strain_across_the_film_percent": -0.7}, "r²SCAN+rVV10_cation_planes_from_the_bottom": {"height_A": [0.0, 1.9, 3.91, 5.96, 7.92, 9.99, 11.95, 14.03, 15.99, 18.07, 20.02, 22.1, 24.05, 26.13, 28.07, 30.18, 31.98], "cations'_offset_above_their_layer's_anions_A": [0.24, 0.06, 0.11, 0.1, 0.09, 0.1, 0.09, 0.1, 0.08, 0.1, 0.08, 0.1, 0.08, 0.1, 0.07, 0.12, -0.07], "that_offset_in_the_bulk_A": [0.13, 0.14, 0.13, 0.14, 0.13, 0.14, 0.13, 0.14, 0.13, 0.14, 0.13, 0.14, 0.13, 0.14, 0.13, 0.14, 0.13], "states_at_the_Fermi_level_per_eV_and_cation": [0.045, 0.027, 0.0013, 0.0012, 2.4e-05, 0.00018, 3.3e-06, 0.00018, 8.7e-06, 0.0011, 5.9e-05, 0.008, 0.00037, 0.049, 0.0023, 0.25, 0.047], "cations'_mean_Bader_charge_e": [1.43, 2.29, 1.56, 2.3, 1.56, 2.3, 1.56, 2.3, 1.56, 2.3, 1.56, 2.3, 1.56, 2.3, 1.56, 2.26, 1.39]}, "r²SCAN+rVV10_interfaces": {"bottom": {"outermost_cations_to_the_electrode's_first_plane_A": 2.31, "that_plane's_buckling_A": 0.27, "outermost_non-metals'_heights_beyond_those_cations_A": {"O": [0.24]}, "contacts_from_the_film_to_the_electrode": [{"pair": "O–Co", "per_nm2": 6.4, "shortest_and_mean_A": [1.93, 1.93]}, {"pair": "Ba–Co", "per_nm2": 31.8, "shortest_and_mean_A": [2.45, 3.33]}], "Bader_charge_of_the_electrode's_nearer_half_e_per_nm2": 0.75, "outermost_non-metals'_mean_Bader_charges_e": {"O": -1.28}, "search": "Of 4 structures relaxed on PET-MAD, no other was distinct and low enough to try in DFT."}, "top": {"outermost_cations_to_the_electrode's_first_plane_A": 2.26, "that_plane's_buckling_A": 0.24, "outermost_non-metals'_heights_beyond_those_cations_A": {"O": [0.07]}, "contacts_from_the_film_to_the_electrode": [{"pair": "O–Co", "per_nm2": 6.4, "shortest_and_mean_A": [2.07, 2.07]}, {"pair": "Ba–Co", "per_nm2": 31.8, "shortest_and_mean_A": [2.38, 3.3]}], "Bader_charge_of_the_electrode's_nearer_half_e_per_nm2": -0.1, "outermost_non-metals'_mean_Bader_charges_e": {"O": -1.25}, "search": "Of 4 structures relaxed on PET-MAD, no other was distinct and low enough to try in DFT."}}, "r²SCAN+rVV10_structure": {"formula": "Ba9O25Ti8Co8Al6", "cell_A": [[3.965, 0.0, 0.0], [0.0, 3.965, 0.0], [0.0, 0.0, 44.853]], "atoms_x_y_z_A": "Co 3.97 3.97 -5.07; Co 1.98 1.98 -5.07; Al 1.98 3.97 -3.62; Al 3.97 1.98 -3.62; Co 3.97 3.97 -2.45; Co 1.98 1.98 -2.17; O 1.98 1.98 -0.24; Ba 3.97 3.97 0.00; O 1.98 3.97 1.84; O 3.97 1.98 1.84; Ti 1.98 1.98 1.90; O 1.98 1.98 3.79; Ba 3.97 3.97 3.91; O 1.98 3.97 5.86; O 3.97 1.98 5.86; Ti 1.98 1.98 5.96; O 1.98 1.98 7.83; Ba 3.97 3.97 7.92; O 1.98 3.97 9.89; O 3.97 1.98 9.89; Ti 1.98 1.98 9.99; O 1.98 1.98 11.87; Ba 3.97 3.97 11.95; O 1.98 3.97 13.93; O 3.97 1.98 13.93; Ti 1.98 1.98 14.03; O 1.98 1.98 15.90; Ba 3.97 3.97 15.99; O 1.98 3.97 17.96; O 3.97 1.98 17.96; Ti 1.98 1.98 18.07; O 1.98 1.98 19.94; Ba 3.97 3.97 20.02; O 1.98 3.97 22.00; O 3.97 1.98 22.00; Ti 1.98 1.98 22.10; O 1.98 1.98 23.97; Ba 3.97 3.97 24.05; O 1.98 3.97 26.03; O 3.97 1.98 26.03; Ti 1.98 1.98 26.13; O 1.98 1.98 28.00; Ba 3.97 3.97 28.07; O 1.98 3.97 30.06; O 3.97 1.98 30.06; Ti 1.98 1.98 30.18; Ba 3.97 3.97 31.98; O 1.98 1.98 32.06; Co 1.98 1.98 34.13; Co 3.97 3.97 34.36; Al 1.98 3.97 35.53; Al 3.97 1.98 35.53; Co 1.98 1.98 36.97; Co 3.97 3.97 36.99; Al 1.98 3.97 38.38; Al 3.97 1.98 38.38"}}, "notes_on_the_results": {"doubts": ["In this stack, spin moves r²SCAN+rVV10's barriers by up to 0.369 eV (16.6% of its gap), and the voltage across the film from -0.762 to -0.310 V (by 59%).", "In this stack, in r²SCAN+rVV10 a band edge at a face is past the Fermi level, so carriers have spilled into the film. "]}, "run_times": ["r²SCAN+rVV10 relaxation of the film's bulk crystal in VASP (5 atoms): 494 s on 32 vCPUs (AMD EPYC).", "r²SCAN+rVV10, PBEsol, LDA, RPBE, TASK band edges of the film's bulk crystal in VASP (5 atoms): 51 s on 32 vCPUs (AMD EPYC).", "HSE06 band edges of the film's bulk crystal in VASP (5 atoms): 881 s on 32 vCPUs (AMD EPYC).", "r²SCAN+rVV10 Berry phases and PBEsol optical permittivity of the film's bulk crystal in VASP (5 atoms): 1,003 s on 32 vCPUs (AMD EPYC).", "r²SCAN+rVV10 relaxation of an electrode's bulk crystal in VASP (2 atoms): 168 s on 16 vCPUs (AMD EPYC).", "search for an interface's structure with the learned potential PET-MAD, 2 runs (31 atoms): 30 s each on 8 vCPUs (Intel Xeon).", "first relaxation of a capacitor with the learned potential PET-MAD (56 atoms): 12 s on 8 vCPUs (AMD EPYC).", "r²SCAN+rVV10 relaxation of a capacitor in VASP, with steps from PET-MAD (56 atoms): 1,846 s on 32 vCPUs (AMD EPYC).", "r²SCAN+rVV10 single point of a capacitor in VASP, with Bader charges by critic2 (56 atoms): 264 s on 32 vCPUs (AMD EPYC).", "PBEsol, LDA, RPBE single points of a capacitor in VASP (56 atoms): 256 s on 32 vCPUs (AMD EPYC).", "PBEsol single point of a capacitor in VASP (56 atoms): 298 s on 32 vCPUs (AMD EPYC).", "r²SCAN+rVV10 single point of a capacitor with spin in VASP (56 atoms): 1,473 s on 32 vCPUs (AMD EPYC).", "single points of a capacitor in VASP, with no result: 404 s on 32 vCPUs (AMD EPYC).", "r²SCAN+rVV10 band edges and Berry phase of a crystal that repeats the film's middle in VASP (5 atoms): 103 s on 32 vCPUs (AMD EPYC)."]}